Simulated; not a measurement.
{"formula": "Ba4Au2O", "space_group": "P2_1/m", "property": "phonon spectrum", "method": {"name": "harmonic phonons by finite displacements in r²SCAN", "program": "Our DFT code for the forces and phonopy 4.13 for the interpolation, with our own scripts for the force constants and sums", "known_error": "In our tests of r²SCAN, 11 of 136 crystals with a measured structure had an imaginary mode, and in 7 crystals whose lowest mode was at 20i to 73i cm⁻¹, VASP's lay within 9 cm⁻¹ of it."}, "notes": ["The force constants are from frozen waves at 8 distinct wavevectors, on a superlattice that is at least 15 Å across. The softest waves were calculated again with more k-points.", "The electrons are smeared by 0.15 eV, which weakens any anomaly that comes from the Fermi surface.", "The zone's boundary is listed only where a wave doubles the cell.", "In a metal an imaginary mode can depend on the functional: in our test on a compound without moments, one of about 70i cm⁻¹ in r²SCAN was a real 75 in PBEsol.", "The k-points can move a metal's low modes far: in our tests a denser mesh raised one by half in one metal, and made a large imaginary one real in another.", "The dispersion's lines are in the reciprocal axes of the conventional cell, and run from Γ up to the wave that doubles the primitive cell. A point with * is interpolated, which is least sure for the lowest branches, and can make a real mode imaginary.", "A negative frequency is an imaginary one.", "Wavevectors q are in the reciprocal axes of the conventional cell.", "The values leave out spin–orbit coupling."], "caution": "Some of these results are doubtful; see the notes after them.", "values": {"has_imaginary_modes": true, "most_imaginary_frequency_cm-1": -20, "most_imaginary_at": "Γ", "highest_frequency_cm-1": 295, "optical_frequencies_at_gamma_cm-1": [-20, 14, 17, 27, 39, 43, 43, 46, 47, 48, 48, 51, 52, 55, 59, 62, 62, 63, 66, 67, 70, 72, 76, 78, 80, 84, 84, 90, 93, 101, 102, 139, 139, 257, 258, 284, 285, 289, 291], "frequencies_at_zone_boundary_cm-1": {"q = (1/2, 0, 0)": [-17, -15, 13, 16, 31, 32, 33, 37, 39, 40, 43, 46, 47, 47, 48, 52, 52, 55, 56, 59, 61, 62, 68, 73, 74, 75, 79, 80, 85, 89, 92, 92, 100, 100, 140, 140, 254, 260, 280, 284, 286, 287], "q = (1/2, 0, 1/2)": [-13, -11, 4, 6, 22, 30, 31, 34, 35, 39, 41, 44, 45, 51, 51, 54, 58, 60, 64, 65, 66, 67, 68, 68, 69, 78, 81, 81, 82, 87, 87, 89, 96, 101, 138, 140, 256, 257, 280, 284, 287, 291], "q = (0, 0, 1/2)": [-13, -5, 16, 20, 24, 26, 30, 32, 42, 43, 46, 48, 50, 50, 53, 55, 58, 58, 61, 61, 64, 67, 68, 70, 71, 72, 74, 80, 83, 84, 84, 92, 100, 101, 139, 139, 256, 260, 280, 280, 291, 292], "q = (0, 1/2, 0)": [13, 13, 23, 23, 28, 28, 36, 36, 38, 38, 38, 38, 46, 46, 52, 52, 57, 57, 64, 64, 68, 68, 71, 71, 76, 76, 80, 80, 88, 88, 90, 90, 93, 93, 136, 136, 257, 257, 286, 286, 294, 294], "q = (0, 1/2, 1/2)": [18, 18, 20, 20, 32, 32, 36, 36, 39, 39, 42, 42, 49, 49, 52, 52, 57, 57, 61, 61, 66, 66, 76, 76, 76, 76, 81, 81, 83, 83, 88, 88, 92, 92, 136, 136, 255, 255, 282, 282, 295, 295], "q = (1/2, 1/2, 1/2)": [22, 22, 24, 24, 31, 31, 34, 34, 35, 35, 41, 41, 48, 48, 51, 51, 59, 59, 64, 64, 67, 67, 76, 76, 79, 79, 81, 81, 84, 84, 86, 86, 92, 92, 136, 136, 253, 253, 284, 284, 290, 290], "q = (1/2, 1/2, 0)": [25, 25, 25, 25, 28, 28, 33, 33, 41, 41, 44, 44, 47, 47, 48, 48, 51, 51, 60, 60, 68, 68, 76, 76, 79, 79, 80, 80, 87, 87, 89, 89, 93, 93, 137, 137, 252, 252, 285, 285, 287, 287]}, "dispersion_cm-1": {"(ζ, 0, 0)": {"ζ = 0": [-20, 0, 0, 0, 14, 17, 27, 39, 43, 43, 46, 47, 48, 48, 51, 52, 55, 59, 62, 62, 63, 66, 67, 70, 72, 76, 78, 80, 84, 84, 90, 93, 101, 102, 139, 139, 257, 258, 284, 285, 289, 291], "ζ = 1/4*": [-19, -9, 15, 16, 18, 25, 29, 39, 41, 42, 45, 46, 47, 48, 49, 54, 54, 57, 57, 59, 62, 63, 69, 70, 74, 75, 79, 80, 84, 89, 89, 94, 100, 101, 139, 140, 255, 260, 283, 285, 287, 288], "ζ = 1/2": [-17, -15, 13, 16, 31, 32, 33, 37, 39, 40, 43, 46, 47, 47, 48, 52, 52, 55, 56, 59, 61, 62, 68, 73, 74, 75, 79, 80, 85, 89, 92, 92, 100, 100, 140, 140, 254, 260, 280, 284, 286, 287]}, "(0, ζ, 0)": {"ζ = 0": [-20, 0, 0, 0, 14, 17, 27, 39, 43, 43, 46, 47, 48, 48, 51, 52, 55, 59, 62, 62, 63, 66, 67, 70, 72, 76, 78, 80, 84, 84, 90, 93, 101, 102, 139, 139, 257, 258, 284, 285, 289, 291], "ζ = 1/4*": [-4, 8, 14, 17, 19, 20, 32, 38, 39, 41, 41, 46, 47, 49, 51, 54, 55, 59, 63, 63, 67, 68, 68, 70, 71, 77, 78, 81, 83, 86, 91, 92, 98, 98, 137, 138, 257, 257, 284, 286, 290, 293], "ζ = 1/2": [13, 13, 23, 23, 28, 28, 36, 36, 38, 38, 38, 38, 46, 46, 52, 52, 57, 57, 64, 64, 68, 68, 71, 71, 76, 76, 80, 80, 88, 88, 90, 90, 93, 93, 136, 136, 257, 257, 286, 286, 294, 294]}, "(0, 0, ζ)": {"ζ = 0": [-20, 0, 0, 0, 14, 17, 27, 39, 43, 43, 46, 47, 48, 48, 51, 52, 55, 59, 62, 62, 63, 66, 67, 70, 72, 76, 78, 80, 84, 84, 90, 93, 101, 102, 139, 139, 257, 258, 284, 285, 289, 291], "ζ = 1/4*": [-18, 10, 12, 15, 18, 25, 25, 38, 39, 43, 44, 46, 48, 51, 53, 54, 59, 60, 61, 61, 63, 64, 68, 70, 72, 74, 76, 80, 84, 84, 88, 92, 101, 101, 139, 139, 257, 259, 282, 283, 289, 292], "ζ = 1/2": [-13, -5, 16, 20, 24, 26, 30, 32, 42, 43, 46, 48, 50, 50, 53, 55, 58, 58, 61, 61, 64, 67, 68, 70, 71, 72, 74, 80, 83, 84, 84, 92, 100, 101, 139, 139, 256, 260, 280, 280, 291, 292]}}, "density_of_states": {"bin_width_cm-1": 20, "percent_of_modes": [7, 14, 22, 21, 15, 1, 5, 0, 0, 0, 0, 0, 5, 0, 10], "percent_imaginary": 1.4}, "mean_frequency_cm-1": null, "zero_point_energy_meV_per_atom": null, "vibrational_entropy_J_per_K_mol_atoms": null, "isochoric_heat_capacity_J_per_K_mol_atoms": null}, "structure": {"cell": {"a": 7.669, "b": 7.974, "c": 9.015, "beta": 106.78}, "sites": [["Ba", "2e", 0.0544, 0.25, 0.3668], ["Ba", "2e", 0.0739, 0.25, 0.9157], ["Ba", "4f", 0.4765, 0.0131, 0.2486], ["Au", "2e", 0.7106, 0.25, 0.0482], ["Au", "2e", 0.7344, 0.25, 0.5618], ["O", "2e", 0.2539, 0.25, 0.1921]], "relaxed_in": "r²SCAN", "starting_structure": "a calculated one from the Alexandria database"}, "ground_state": {"method": "r²SCAN", "program": "our DFT code", "energy_above_hull_meV_per_atom": 33, "magnetic_order": "none"}, "notes_on_the_results": {"notes": ["There are imaginary modes at 4 of the 8 wavevectors that were calculated. The lowest calculated mode is 20i cm⁻¹ at Γ. It has 65% of its kinetic energy on Ba and 35% on Au, and moves the atoms mostly along b. Ba moves furthest. So the crystal, as calculated, would probably distort at 0 K, unless zero-point motion prevents it. Heat can make such a structure stable, which harmonic phonons can't show.", "The sums over the modes don't count as values, since they need every mode to be real. With every imaginary mode, which is 1.4% of all, taken as a real one of the same size, the sums over the zone give a mean frequency of 92 cm⁻¹, a zero-point energy of 17.0 meV per atom, and at 298 K an entropy of 53.9 and a heat capacity of 24.3 J/(K·mol of atoms). The lowest gap in the spectrum runs from 102 to 136 cm⁻¹."]}, "run_times": {"this_property": ["Our DFT code, r²SCAN single point, 208 runs: from 17 s (14 atoms, 96 k-points) to 2.8 min (28 atoms, 96 k-points) on 16 vCPUs, summing to 4.4 h.", "phonopy, phonon spectrum and thermal properties from given force constants (14 atoms): 2 s on 4 vCPUs (AMD EPYC).", "phonopy, phonon density of states from given force constants (14 atoms): 1 s on 4 vCPUs (AMD EPYC).", "phonopy, phonon dispersion from given force constants (14 atoms): 1 s on 4 vCPUs (AMD EPYC).", "Together these used 70 vCPU-hours."]}}